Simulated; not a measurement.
{"material": "amorphous Al₄₁B₃₇Mg₂₂ oxide", "nominal_atomic_percent": {"Al": 17.15, "B": 15.48, "Mg": 9.21, "O": 58.16}, "how_its_cells_were_made": "The learned potential PET-MAD-S 1.6 cooled 6 melts of about 98 atoms (starting temperature 3300 to 3700 K) at 90 to 100 K/ps, with its pressure corrected to DFT's, to 45% of their starting temperature, and then to 300 K in a few ps. VASP, in r²SCAN+rVV10 without spin, then relaxed each glass's atoms and volume at 0 K. Springs kept the hot anions from pairing. So fast a quench leaves more disorder than a real glass has, and the composition may really crystallise or unmix.", "cell": "Number 2 of 6. One cell's values scatter about the glass's.", "atoms_in_the_cell": {"Al": 17, "B": 15, "Mg": 9, "O": 57}, "structure": {"method": "A learned potential's quench, last relaxed in r²SCAN+rVV10 by our DFT code.", "cubic_cell_side_angstrom": 10.293, "positions_angstrom": {"Al": [[5.29, 1.77, 7.75], [9.86, 9.98, 0.3], [1.04, 5.45, 2.24], [4.97, 8.89, 7.8], [9.91, 4.0, 10.17], [7.98, 1.63, 9.15], [0.04, 4.55, 5.26], [6.07, 3.32, 2.95], [5.74, 4.08, 5.81], [2.47, 0.63, 1.59], [1.67, 8.86, 8.64], [9.66, 9.96, 5.12], [2.68, 3.94, 8.97], [9.99, 3.6, 7.6], [3.87, 8.81, 3.62], [0.31, 1.55, 2.58], [1.06, 8.83, 3.3]], "B": [[5.68, 0.66, 3.16], [9.67, 10.28, 7.73], [3.58, 4.09, 1.51], [1.37, 6.37, 9.97], [5.14, 6.99, 2.02], [3.1, 1.1, 9.14], [4.55, 8.2, 10.03], [7.66, 7.81, 7.42], [9.77, 7.1, 3.91], [7.72, 4.26, 1.23], [2.73, 8.17, 6.12], [2.99, 4.2, 6.04], [6.27, 6.0, 7.94], [9.49, 3.57, 2.68], [8.76, 8.11, 1.83]], "Mg": [[6.77, 9.88, 0.56], [2.81, 3.4, 3.72], [3.62, 6.41, 8.02], [7.0, 6.54, 10.27], [8.03, 2.12, 5.04], [10.21, 7.07, 6.51], [7.42, 5.9, 3.52], [6.38, 9.97, 5.71], [5.11, 2.24, 0.51]], "O": [[6.53, 4.34, 4.28], [6.22, 1.77, 3.75], [3.6, 8.21, 9.02], [0.08, 5.22, 7.01], [0.78, 6.95, 3.1], [4.07, 3.79, 5.29], [0.96, 3.48, 8.96], [4.41, 3.35, 2.37], [2.69, 4.87, 2.19], [8.63, 7.34, 2.98], [1.83, 4.19, 5.31], [6.7, 3.36, 1.27], [0.37, 0.15, 3.71], [5.66, 8.89, 9.57], [2.63, 9.37, 2.45], [2.38, 5.72, 9.36], [3.17, 4.59, 7.33], [8.88, 3.12, 8.9], [9.19, 2.36, 3.36], [6.27, 2.62, 6.58], [9.5, 3.12, 5.97], [10.07, 3.12, 1.39], [7.5, 6.65, 8.23], [6.21, 1.69, 9.26], [10.13, 8.27, 4.69], [9.37, 6.04, 4.78], [8.22, 4.93, 0.17], [6.03, 5.51, 6.71], [0.27, 4.31, 3.37], [1.12, 7.68, 9.85], [5.38, 6.04, 8.95], [0.8, 0.66, 1.03], [8.47, 0.62, 7.84], [2.54, 8.55, 4.8], [4.73, 7.35, 3.26], [8.39, 0.64, 0.27], [9.91, 8.83, 1.7], [4.45, 7.59, 0.93], [0.15, 0.06, 6.62], [3.69, 3.79, 0.2], [1.7, 7.97, 7.03], [0.53, 5.56, 0.53], [4.0, 7.9, 6.55], [5.03, 0.19, 7.1], [7.79, 8.18, 0.89], [6.5, 8.4, 6.99], [10.29, 9.69, 8.89], [3.46, 1.04, 0.2], [5.58, 0.55, 1.81], [2.1, 1.92, 2.74], [3.62, 2.23, 8.44], [5.15, 9.98, 4.02], [8.36, 4.48, 2.46], [2.44, 0.14, 8.53], [8.04, 0.18, 4.99], [6.16, 6.13, 1.83], [8.86, 8.23, 7.11]]}}, "density": {"method": "The volume that VASP's r²SCAN+rVV10 gave after the learned potential's quench.", "known_error": "It was 4% from the measured density (root mean square) in 45 oxide glasses and dense films.", "g_per_cm3": 2.67}, "thermal_conductivity": {"method": "Calculated by the harmonic theory of Allen and Feldman, in r²SCAN+rVV10 without spin, by our plane-wave PAW DFT code. That relaxed the cell's atoms again at its volume, to 0.003 eV/Å, and found its force constants by perturbation theory, at 500 eV and Γ. They were interpolated to 4×4×4 wavevectors, with the long-ranged forces of the Born charges. A mode's diffusivity sums its couplings to the others by the heat flux, and we gave that sum's delta function a Gaussian's standard deviation of 1.6 meV, which is four spacings of the lower half of the modes. The modes have Bose–Einstein statistics, and the structure is frozen at every temperature. Anharmonicity, the long free paths of sound waves, any electrons' heat and a film's interfaces are left out.", "known_error": "It usually reads low, and it failed its check on films. For about 55 bulk oxide glasses at room temperature, it gave a median 0.8 of the measured value, and 0.65 to 1.1 for eight in ten. About a quarter of those were measured as diffusivities, which we multiplied by our own heat capacities. For 19 oxide and nitride films the median was 0.8 too, but that range was 0.5 to 1.6, and it predicted the changes between one laboratory's films no better than assuming none. In–Zn and In–Ga–Zn oxides read 0.45 to 0.75, and no oxide of Hf or Zr could be checked. Other temperatures are nearly unchecked, and the cold values can be much lower still, as Si₃N₄'s was at 100 K.", "at_300_k_w_per_m_k": 1.06, "along_x_y_and_z_at_300_k_w_per_m_k": [1.03, 0.995, 1.15], "by_temperature_w_per_m_k": {"100 K": 0.492, "150 K": 0.714, "200 K": 0.87, "250 K": 0.98, "300 K": 1.06, "400 K": 1.16, "500 K": 1.22, "600 K": 1.26}}, "dielectric_response": {"method": "Perturbation theory in r²SCAN+rVV10 by our DFT code, on a shifted 2×2×2 mesh, with the ions' part from the harmonic modes at Γ. One soft mode can dominate that part in a cell.", "known_error": "These weren't themselves checked against measurements. In 356 oxide cells both constants were a median 2% above those of a method in VASP, whose static constant erred by about 25% against measured oxides. That one was 1.6 to 1.8 times too high for five of nine films with much La or Zr, and only 0.4 to 0.6 of the four highest measured constants, those of Nb₂O₅, SrTa₂O₆, LaLuO₃ and a bismuth borate.", "electronic_dielectric_constant": 2.55, "static_dielectric_constant": 7.42, "mean_born_charges_e": {"Al": 2.73, "B": 2.11, "Mg": 2.04, "O": -1.69}}, "run_times": ["r²SCAN+rVV10 relaxation, perturbation theory with a field and Allen–Feldman sums in our DFT code (98 atoms): 332 s on 16 vCPUs (AMD EPYC)."]}